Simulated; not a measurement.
{"formula": "AgV2Br8", "space_group": "C2/m", "property": "relaxed structure and formation energy", "method": {"name": "r²SCAN+U+rVV10 (U = 1 eV on V)", "program": "dft", "known_error": "On oxides and halides with a U in our tests, it missed measured formation enthalpies by 0.03 eV per atom and volumes by 2% on average. Its competing phases and elements may have used any of our builds. Put on one zero, their energies agreed within 0.13 meV per atom in nine of ten, but about one magnetic run in fifty ended in another state."}, "notes": ["A learned potential took the relaxation's first steps, and DFT finished it. No distortion of lower symmetry was looked for, except any that an order of spins or orbitals brings, so the crystal may be unstable against one.", "The hull is built from a list of measured and predicted phases of these elements, in the same method. Most of those were relaxed by a learned potential and then loosely by DFT, which in a few left the potential's cell as it was.", "The energies of the metals with a U, and of O₂, F₂ and Cl₂, each have a shift that is fitted to measured formation enthalpies.", "The states at the Fermi level are averaged over about 0.1 eV.", "A label such as Br1 counts that element's sites, in the structure's order.", "The formation energy is relative to fcc Ag, V's fitted energy and solid Br₂.", "Our list of phases has no other structure of this formula, so none was compared.", "r²SCAN+U+rVV10 can choose the wrong magnetic order, or give one to a crystal that really has none."], "caution": "Some of these results are doubtful; see the notes after them.", "values": {"formation_energy_eV_per_atom": -0.738, "energy_above_hull_meV_per_atom": 108, "band_gap_eV": 0.0, "states_at_fermi_level_per_eV_per_atom": 0.48, "unenhanced_sommerfeld_coefficient_mJ_per_K2_per_mol_of_atoms": 1.14, "density_g_per_cm3": 4.13, "volume_Å3_per_atom": 30.99, "magnetic_order": "ferromagnetic", "kind_of_order_is_decided_in_this_method": true, "net_moment_μB_per_formula_unit": 3.0, "dimensions_of_bonding": 1, "is_polar": false, "nearest_neighbours_Å": {"V–Br": 2.32, "Ag–Br": 2.83}, "neighbours": {"Ag": "6 Br at 2.83 Å [AgBr₆ octahedron, angles 85 to 95°]", "V": "4 Br (1 at 2.32, 1 at 2.35 and 2 at 2.36 Å) [VBr₄ tetrahedron]", "Br1": "1 V at 2.35 Å and 1 Ag at 2.83 Å (V–Br–Ag 124°)", "Br2": "1 V at 2.32 Å", "Br3": "1 V at 2.36 Å and 1 Ag at 2.83 Å (V–Br–Ag 82°)"}, "shortest_distances_of_other_pairs_Å": {"Ag–V": 3.42}, "lowest_mixture_of_other_formulas": [{"formula": "VBr3", "space_group": "P-1", "share_of_atoms": 0.727, "formation_energy_eV_per_atom": -1.048, "structure_is_by_analogy": true}, {"formula": "Ag3Br4", "space_group": "C2/m", "share_of_atoms": 0.212, "formation_energy_eV_per_atom": -0.397, "structure_is_by_analogy": true}, {"formula": "Br2", "share_of_atoms": 0.061}], "energy_above_that_mixture_meV_per_atom": 108}, "structure": {"cell": {"a": 13.736, "b": 7.736, "c": 6.423, "beta": 92.43}, "sites": [["Ag", "2a", 0, 0, 0], ["V", "4i", 0.1704, 0, 0.6273], ["Br", "4i", 0.1714, 0, 0.2614], ["Br", "4i", 0.3304, 0, 0.7564], ["Br", "8j", 0.0876, 0.2471, 0.7423]], "relaxed_in": "r²SCAN+U+rVV10 (U = 1 eV on V)", "before_relaxation": {"source": "a calculated one from the Alexandria database", "space_group": "C2/m", "cell": {"a": 13.281, "b": 9.826, "c": 6.635, "beta": 93.42}, "sites": [["Ag", "2a", 0, 0, 0], ["V", "4i", 0.1863, 0, 0.6512], ["Br", "4i", 0.1807, 0, 0.2981], ["Br", "4i", 0.3527, 0, 0.7761], ["Br", "8j", 0.1024, 0.1945, 0.7658]]}}, "notes_on_the_results": {"notes": ["The crystal's relaxation moved far from the starting structure.", "Through its 6 Br, Ag shares edges with 2 V, and corners with 2 V. Through its 4 Br, V shares an edge with 1 Ag, and a corner with 1 Ag.", "The strongest bonds, judged by their lengths, form chains, and the shortest contact between those is Br–Br at 3.85 Å.", "Occupations of the d shells' natural orbitals, out of 1 for each spin, with U = 1 eV on V: V, majority 0.92, 0.86, 0.30, 0.29, 0.28 and minority 0.22, 0.21 × 2, 0.11, 0.10.", "The electrons with a U may settle in several states, and this is the lowest that a search found in this cell.", "Its Fermi level lies about 0.3 eV below a gap of about 1.2 eV, with 1 hole between them for every 11 atoms.", "The crystal comes out as a metal with its U, which suits insulators: a U favours moments, and an order of charges or orbitals that would open a gap can be missed."]}, "run_times": {"relaxation_and_ground_state": ["The learned potential PET-OMat, first guess at the structure, which DFT may not use (11 atoms): 14 s on 4 vCPUs (AMD EPYC).", "r²SCAN+U+rVV10 single point, 7 runs (11 atoms): from 12 s (50 k-points, light settings) to 30 s (24 k-points, spin-polarised) on 4 vCPUs (Intel Xeon), summing to 2.1 min.", "r²SCAN+U+rVV10 single point, 20 runs (spin-polarised, light settings): from 9 s (11 atoms, 50 k-points) to 24 s (22 atoms, 36 k-points) on 16 vCPUs (Intel Xeon), summing to 4.7 min.", "r²SCAN+U+rVV10 search for the lowest filling of the orbitals, 2 runs (11 atoms, 9 k-points, spin-polarised, light settings): 29 s to 4.3 min each on 4 vCPUs (Intel Xeon).", "r²SCAN+U+rVV10 relaxation, 4 runs (spin-polarised): from 47 s (11 atoms, 120 k-points, 6 steps) to 2.0 min (22 atoms, 128 k-points, 4 steps) on 16 vCPUs (Intel Xeon), summing to 4.6 min.", "r²SCAN+U+rVV10 single point with band energies, 2 runs (11 atoms, 256 k-points, spin-polarised): 31 s (bands at 21 k-points) and 66 s (bands at 191 k-points) on 16 vCPUs (Intel Xeon).", "Together these used 3.4 vCPU-hours."]}}